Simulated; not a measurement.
{"formula": "MnNiZn2", "space_group": "I4/mmm", "property": "magnetic moments under pressure", "method": {"name": "r²SCAN, from cells of slightly less and more volume with the shape and atoms relaxed, at 0 K", "program": "dft", "known_error": "In our tests of r²SCAN on three strongly magnetic metals, the net moment's fall with pressure was within 12% of the measured one in two of them, but three times too small in YFe₂, and in 29 crystals whose d ln m/d ln V was 1 or more, another meta-GGA found no magnetic order in half, and typically differed by a factor of two in the rest."}, "notes": ["The remaining notes are on the crystal's structure and ground state.", "r²SCAN can give a metal moments that are too large, or that the real one lacks, and can choose the wrong order."], "values": {"log_moment_slope_with_log_volume": 0.92, "hydrostatic_bulk_modulus_GPa": 113}, "structure": {"cell": {"a": 3.755, "c": 7.237}, "sites": [["Mn", "2a", 0, 0, 0], ["Ni", "2b", 0, 0, 0.5], ["Zn", "4d", 0, 0.5, 0.25]], "relaxed_in": "r²SCAN", "starting_structure": "a calculated one from the Alexandria database"}, "ground_state": {"method": "r²SCAN", "program": "dft", "energy_above_hull_meV_per_atom": 11, "magnetic_order": "ferromagnetic"}, "notes_on_the_results": {"notes": ["With 2% less and more volume (steps of 0.02 in ln V), and the shape and atoms relaxed, in the same magnetic order, the pressure changes by +2.43 and −2.09 GPa, which is a bulk modulus of 113 GPa. Each 1% of volume changes a by 0.13% and c by 0.74%.", "The integral of the spin density's size, which is 1.18 μB per atom, changes by −1.75% when squeezed and by +1.92% when stretched, so d ln m/d ln V is 0.92. The net moment changes by −0.094 and +0.119 μB per formula unit."]}, "run_times": {"this_property": ["r²SCAN relaxation in a fixed cell, 7 runs (4 atoms, 4,500 k-points, spin-polarised, 1 step): 10 to 14 s each on 16 vCPUs (AMD EPYC), summing to 86 s."]}}